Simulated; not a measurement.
{"formula": "Rh6InGa5", "space_group": "Cmmm", "property": "electric field gradients and quadrupole couplings", "method": {"name": "r²SCAN", "program": "dft", "known_error": "In our tests on 74 crystals, 83 quadrupole couplings of various elements lay typically 10% from the measured ones, and within 25% four times in five, though small ones can be far off."}, "notes": ["The gradients are for atoms at rest. Vzz is the tensor's principal value of largest size. A coupling is the size of eQVzz/h, for the isotope's tabulated quadrupole moment Q (Stone, IAEA, INDC(NDS)-0833, 2021). A site's number counts its element's sites in the structure's order.", "Spin–orbit coupling is left out, which can move the gradients at and beside In. In our tests it moved some heavy elements' by next to nothing, and Bi's in Bi₂Se₃ by over half."], "caution": "Some of these results are doubtful; see the notes after them.", "values": {"sites": {"Rh1": {"Vzz_1e21_V_per_m2": null}, "Rh2": {"Vzz_1e21_V_per_m2": null}, "In": {"Vzz_1e21_V_per_m2": -0.62, "asymmetry": 0.96, "isotope": "115In", "quadrupole_coupling_size_MHz": 11.5, "highest_NQR_line_MHz": 1.77}, "Ga1": {"Vzz_1e21_V_per_m2": 2.26, "asymmetry": 0.19, "Vzz_axis": "along b", "isotope": "69Ga", "quadrupole_coupling_size_MHz": 9.33, "highest_NQR_line_MHz": 4.69}, "Ga2": {"Vzz_1e21_V_per_m2": 0.5, "asymmetry": 0.8, "Vzz_axis": "along c", "isotope": "69Ga", "quadrupole_coupling_size_MHz": 2.09, "highest_NQR_line_MHz": 1.15}, "Ga3": {"Vzz_1e21_V_per_m2": -0.97, "asymmetry": 0.74, "Vzz_axis": "along b", "isotope": "69Ga", "quadrupole_coupling_size_MHz": 4.02, "highest_NQR_line_MHz": 2.18}}}, "structure": {"cell": {"a": 4.299, "b": 12.904, "c": 6.077}, "sites": [["Rh", "4k", 0, 0, 0.2616], ["Rh", "8n", 0, 0.3287, 0.2544], ["In", "2b", 0.5, 0, 0], ["Ga", "2c", 0.5, 0, 0.5], ["Ga", "4i", 0, 0.1669, 0], ["Ga", "4j", 0, 0.166, 0.5]], "relaxed_in": "r²SCAN", "starting_structure": "a calculated one from the Alexandria database"}, "ground_state": {"method": "r²SCAN", "program": "dft", "energy_above_hull_meV_per_atom": 34, "magnetic_order": "none"}, "notes_on_the_results": {"notes": ["In 10²¹ V/m², Vzz comes out as +1.07 (asymmetry 0.93) at Rh1 and +0.5 (asymmetry 0.76) at Rh2. That isn't given as a value, since it changes much with the k-points.", "By Löwdin's projections, Ga1's p orbital along the axis of Vzz holds 0.70 electrons, and the two across it 0.73 each on average; Ga2's p orbital along the axis of Vzz holds 0.71 electrons, and the two across it 0.73 each on average; Ga3's p orbital along the axis of Vzz holds 0.73 electrons, and the two across it 0.72 each on average. These counts move charge from anions to cations, so they compare only between sites with like neighbours, and to about 0.03 electron. In our tests an imbalance of under 0.2 electron followed the gradient poorly.", "At In, a coarser mesh of k-points may change the gradient by up to a quarter, or by 0.04 × 10²¹ V/m² where it is small.", "Where the asymmetry is near 1, Vzz's sign and axis say little."]}, "run_times": {"this_property": ["r²SCAN single point with electric field gradients, 2 runs (12 atoms): 11 s (540 k-points) and 18 s (1,050 k-points) on 16 vCPUs (AMD EPYC).", "r²SCAN single point (12 atoms, 540 k-points): 17 s on 16 vCPUs (AMD EPYC).", "Together these used 12 vCPU-minutes."]}}